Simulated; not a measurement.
{"formula": "CaCoSi2O6", "space_group": "C2/c", "property": "altermagnetism and spin splitting", "method": {"name": "r²SCAN+U (U = 2.3 eV on Co)", "program": "dft", "known_error": "Its classing of a given order agreed with a second analysis for all 137 antiferromagnets in our tests, so it is as sure as the calculated order and structure."}, "notes": ["The remaining notes are on the crystal's structure and ground state.", "In our tests on oxides, the gap in r²SCAN with a U missed measured ones by 0.5 eV on average, and was about as often too wide as too narrow.", "r²SCAN+U can choose the wrong magnetic order, or give one to a crystal that really has none."], "values": {"is_altermagnet": false, "largest_spin_moment_within_a_sphere_μB": 2.63}, "measured": ["Measured: ordered moment 3.3 μB (for Co, give or take 0.15, by neutron diffraction, on a powder)."], "structure": {"cell": {"a": 9.813, "b": 8.95, "c": 5.263, "beta": 105.63}, "sites": [["Ca", "4e", 0, 0.2016, 0.25], ["Co", "4e", 0, 0.5927, 0.25], ["Si", "8f", 0.213, 0.0927, 0.768], ["O", "8f", 0.1173, 0.4107, 0.1469], ["O", "8f", 0.1387, 0.249, 0.6765], ["O", "8f", 0.1497, 0.0186, 0.0041]], "relaxed_in": "r²SCAN+U (U = 2.3 eV on Co)", "starting_structure": "a measured one from the Crystallography Open Database"}, "ground_state": {"method": "r²SCAN+U", "program": "dft", "energy_above_hull_meV_per_atom": 0, "magnetic_order": "antiferromagnetic"}, "notes_on_the_results": {"notes": ["In the calculated order, spins are parallel out to 5.26 Å, and opposed in all of the Co–Co pairs at 5.65 Å and in all at 6.64 Å. The real crystal's pattern can be another.", "It isn't an altermagnet, since a translation takes one spin's atoms to the other's, which makes the two spins' bands the same at every k-point. None of the orders that were searched is one."]}}